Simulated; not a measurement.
{"material": "amorphous Si₀.₇La₀.₃O₁.₈₅ on 4H-SiC", "family": "amorphous insulators on GaN and silicon carbide", "design": {"channel": "4H-SiC", "host": "Si", "guest": "La", "share": 0.3, "nitrogen": 0}, "what": "one cell of amorphous Si₀.₇La₀.₃O₁.₈₅", "formula": "La12O74Si28", "method": "Quenched from the melt with the learned potential PET-MAD, which also gave the vibrations, and relaxed with its cell in r²SCAN (our DFT code). The gap with vibrations is from one snapshot, so its difference from the gap at rest is noisy. A gap is at Γ. It passes over one filled level for every 20 anions, and up to as many empty ones that are spread over fewer than ten atoms. The optical permittivity is from r²SCAN in VASP.", "check_against_measurements": {"summary": "Barriers for holes were compared with 18 photoemission values from three groups, mostly of simple oxides on GaN. A change of insulator within one group's values was 0.63 eV off, against 1.03 eV for predicting no change, but among the metal oxides alone it was hardly better than predicting no change. Barriers for electrons failed the same check (1.6 eV off, no better than no change), and oxynitrides, the interface's own dipole and the other properties are unchecked.", "properties": {"barrier for holes": {"bar": "missed, with an error in a change of 0.63 eV, where 0.5 was allowed and predicting no change gives 1.03", "least_change_taken_as_resolved": "0.65 eV"}}, "failed": {"barrier for electrons": "an error in a change of 1.63 eV, against a bar of 0.50 and 1.60 for predicting no change"}}, "known_limit": "Against 12 measured cases on GaN and SiC, ten of this method's conduction edges were within about 0.8 eV, as often high as low. MgO's was about 3 eV too low, and that of an oxide of Al and Ti 1.5 eV too high. So a change in the barrier for electrons between insulators was no better than predicting none.", "caveats": ["By our own rule, a cell is partly crystallised if its cations' strongest Bragg peak is over half a perfect crystal's. Glassy ones have 0.15 to 0.4 of it, and some lie between.", "The hybrid's gaps of these glasses can miss those of real films by about 2 eV either way. Silica's is 9.9 eV against a measured 8.9 (Afanas'ev and Stesmans, 2000), and MgO's barriers on GaN are 2.3 eV for holes and 0.1 for electrons, against a measured 1.2 and 2.8 (Supardan and colleagues, 2019)."], "quench_ps": 13.8, "partly_crystallised": false, "density_g_cm3": 3.656, "optical_permittivity_zz": 2.763, "gap_ev": {"r2scan": 4.827, "hse06": 6.045, "dielectric_dependent_pbe0": 7.862, "dielectric_dependent_pbe0_with_vibrations": 7.767}, "cations": {"La": {"anions_around": 6.75, "median_bond_angstrom": 2.531}, "Si": {"anions_around": 4.0, "median_bond_angstrom": 1.626}}, "largest_force_left_ev_angstrom": 0.042, "structure_from_learned_potential": {"lattice_angstrom": [[11.829, 0.0, 0.0], [0.0, 11.829, 0.0], [0.0, 0.0, 11.829]], "sites_fractional": [["La", 0.7075, 0.731, 0.2985], ["O", 0.2816, 0.4814, 0.8507], ["O", 0.8831, 0.2742, 0.5002], ["O", 0.4358, 0.7692, 0.6277], ["O", 0.4707, 0.1293, 0.4369], ["O", 0.9451, 0.4667, 0.7534], ["La", 0.4655, 0.2092, 0.0974], ["La", 0.9894, 0.4238, 0.3635], ["O", 0.1078, 0.2838, 0.4077], ["Si", 0.7644, 0.3351, 0.4667], ["O", 0.859, 0.6564, 0.4141], ["O", 0.0454, 0.1251, 0.8238], ["Si", 0.0361, 0.5172, 0.6651], ["Si", 0.3688, 0.8821, 0.664], ["O", 0.9704, 0.6081, 0.5837], ["O", 0.0099, 0.3876, 0.9517], ["O", 0.6151, 0.5535, 0.3591], ["Si", 0.2191, 0.0934, 0.2711], ["O", 0.8416, 0.5337, 0.9437], ["O", 0.0992, 0.4351, 0.5801], ["Si", 0.6594, 0.8978, 0.9704], ["La", 0.3026, 0.532, 0.0683], ["O", 0.6125, 0.3981, 0.82], ["O", 0.6635, 0.0269, 0.418], ["La", 0.8853, 0.7317, 0.8658], ["Si", 0.8522, 0.9107, 0.1324], ["O", 0.849, 0.9693, 0.5209], ["O", 0.2234, 0.9615, 0.2201], ["O", 0.8784, 0.1774, 0.2541], ["O", 0.5536, 0.7767, 0.2042], ["O", 0.6536, 0.2477, 0.4613], ["O", 0.9172, 0.8035, 0.0719], ["O", 0.7296, 0.4252, 0.5631], ["O", 0.2518, 0.5448, 0.3285], ["Si", 0.163, 0.1672, 0.7685], ["Si", 0.6012, 0.1426, 0.3827], ["O", 0.3537, 0.8163, 0.1398], ["O", 0.7425, 0.9577, 0.0631], ["O", 0.0076, 0.8155, 0.5054], ["Si", 0.3873, 0.5317, 0.3691], ["Si", 0.5815, 0.5065, 0.236], ["O", 0.2993, 0.1751, 0.2055], ["Si", 0.2579, 0.5829, 0.7635], ["O", 0.1244, 0.5918, 0.7399], ["O", 0.8155, 0.3212, 0.8695], ["O", 0.2499, 0.7742, 0.336], ["Si", 0.7022, 0.0588, 0.7586], ["La", 0.0993, 0.8611, 0.0597], ["O", 0.3664, 0.9692, 0.5596], ["O", 0.8257, 0.8822, 0.2595], ["La", 0.6388, 0.5789, 0.9338], ["Si", 0.3793, 0.0276, 0.4386], ["Si", 0.9611, 0.0225, 0.7918], ["Si", 0.3499, 0.0085, 0.8667], ["O", 0.7328, 0.634, 0.7733], ["Si", 0.1822, 0.6607, 0.2967], ["O", 0.7926, 0.3901, 0.3451], ["O", 0.2037, 0.277, 0.8398], ["Si", 0.9821, 0.1308, 0.1841], ["Si", 0.9771, 0.687, 0.4686], ["La", 0.2485, 0.3236, 0.531], ["O", 0.4632, 0.6625, 0.0223], ["Si", 0.7091, 0.9491, 0.5198], ["O", 0.2615, 0.0745, 0.7847], ["O", 0.1598, 0.6698, 0.1632], ["O", 0.5287, 0.8828, 0.0118], ["O", 0.0084, 0.9757, 0.6649], ["O", 0.0366, 0.2148, 0.0906], ["O", 0.6626, 0.0059, 0.6382], ["O", 0.2396, 0.8463, 0.7038], ["O", 0.6059, 0.1629, 0.2505], ["O", 0.838, 0.0738, 0.7595], ["O", 0.4058, 0.9343, 0.3404], ["O", 0.9574, 0.928, 0.8851], ["O", 0.5377, 0.5689, 0.6235], ["O", 0.957, 0.0088, 0.1226], ["Si", 0.901, 0.4294, 0.8805], ["O", 0.2553, 0.0833, 0.4075], ["O", 0.0816, 0.1035, 0.2782], ["Si", 0.3228, 0.3464, 0.8457], ["Si", 0.6803, 0.2894, 0.8689], ["O", 0.1445, 0.1873, 0.6342], ["O", 0.7073, 0.7727, 0.9478], ["O", 0.6602, 0.9793, 0.86], ["O", 0.6539, 0.189, 0.7723], ["O", 0.9548, 0.4008, 0.1722], ["O", 0.3026, 0.6895, 0.8375], ["O", 0.1059, 0.7637, 0.89], ["O", 0.2684, 0.903, 0.9195], ["O", 0.6467, 0.2524, 0.9952], ["O", 0.6632, 0.5643, 0.1417], ["O", 0.86, 0.8018, 0.6754], ["La", 0.0085, 0.1354, 0.4852], ["Si", 0.0468, 0.3549, 0.0801], ["O", 0.5721, 0.3748, 0.1994], ["O", 0.4279, 0.9405, 0.773], ["O", 0.4021, 0.4194, 0.4442], ["O", 0.4101, 0.6416, 0.4495], ["Si", 0.9295, 0.8844, 0.5969], ["O", 0.4077, 0.0846, 0.958], ["Si", 0.4293, 0.6395, 0.5848], ["La", 0.73, 0.6369, 0.5923], ["Si", 0.2225, 0.8023, 0.834], ["La", 0.7557, 0.3084, 0.1646], ["O", 0.3872, 0.3457, 0.9661], ["O", 0.0722, 0.6422, 0.379], ["O", 0.1704, 0.405, 0.1045], ["O", 0.32, 0.5746, 0.6426], ["La", 0.553, 0.3684, 0.6305], ["O", 0.68, 0.819, 0.4981], ["O", 0.38, 0.3282, 0.7221], ["Si", 0.317, 0.8669, 0.2606], ["Si", 0.4814, 0.7793, 0.092], ["O", 0.4388, 0.538, 0.2388]]}, "structure_after_r2scan": {"lattice_angstrom": [[12.327, -0.48, -0.064], [-0.48, 11.862, -0.052], [-0.064, -0.052, 11.318]], "sites_fractional": [["La", 0.7273, 0.718, 0.2786], ["O", 0.3199, 0.4863, 0.8615], ["O", 0.8789, 0.2753, 0.5156], ["O", 0.4407, 0.7694, 0.6403], ["O", 0.4821, 0.1289, 0.4357], ["O", 0.9284, 0.515, 0.7562], ["La", 0.4704, 0.2096, 0.1006], ["La", 0.9826, 0.4279, 0.3636], ["O", 0.1029, 0.2971, 0.4129], ["Si", 0.7673, 0.3301, 0.4813], ["O", 0.8829, 0.6275, 0.4428], ["O", 0.0516, 0.1203, 0.8362], ["Si", 0.0349, 0.5364, 0.6743], ["Si", 0.369, 0.8759, 0.6625], ["O", 0.0344, 0.6608, 0.616], ["O", 0.9905, 0.3924, 0.934], ["O", 0.6217, 0.5517, 0.3738], ["Si", 0.2302, 0.0907, 0.2621], ["O", 0.8225, 0.5271, 0.9528], ["O", 0.0521, 0.4518, 0.5681], ["Si", 0.6658, 0.8885, 0.9781], ["La", 0.2965, 0.5604, 0.0754], ["O", 0.6019, 0.3772, 0.7978], ["O", 0.6577, 0.0141, 0.4111], ["La", 0.8682, 0.7256, 0.864], ["Si", 0.8548, 0.9196, 0.1417], ["O", 0.8466, 0.9698, 0.5125], ["O", 0.2343, 0.9603, 0.1984], ["O", 0.9093, 0.1857, 0.2727], ["O", 0.5672, 0.7646, 0.2154], ["O", 0.6621, 0.2348, 0.4674], ["O", 0.9077, 0.8062, 0.0884], ["O", 0.7217, 0.419, 0.573], ["O", 0.2565, 0.5653, 0.3075], ["Si", 0.1641, 0.1691, 0.7753], ["Si", 0.6079, 0.1314, 0.3819], ["O", 0.3679, 0.7984, 0.1422], ["O", 0.752, 0.96, 0.0666], ["O", 0.9992, 0.8304, 0.4854], ["Si", 0.3775, 0.536, 0.3652], ["Si", 0.5797, 0.4968, 0.2485], ["O", 0.3059, 0.1822, 0.199], ["Si", 0.2647, 0.574, 0.7771], ["O", 0.1397, 0.5303, 0.7617], ["O", 0.8058, 0.33, 0.834], ["O", 0.2547, 0.79, 0.3417], ["Si", 0.7109, 0.0459, 0.7576], ["La", 0.0826, 0.866, 0.0505], ["O", 0.3742, 0.9579, 0.5507], ["O", 0.8248, 0.8934, 0.2742], ["La", 0.6238, 0.5612, 0.9306], ["Si", 0.3857, 0.0281, 0.4316], ["Si", 0.9595, 0.0219, 0.7957], ["Si", 0.3357, 0.0086, 0.8695], ["O", 0.7176, 0.6316, 0.7745], ["Si", 0.1835, 0.6768, 0.2965], ["O", 0.7935, 0.3874, 0.3535], ["O", 0.2109, 0.2844, 0.8449], ["Si", 0.9976, 0.1415, 0.1851], ["Si", 0.9959, 0.6933, 0.4824], ["La", 0.2176, 0.3613, 0.5579], ["O", 0.4706, 0.6573, 0.0214], ["Si", 0.7126, 0.937, 0.507], ["O", 0.2571, 0.0807, 0.7876], ["O", 0.154, 0.6914, 0.1594], ["O", 0.5406, 0.8806, 0.0226], ["O", 0.0006, 0.9788, 0.663], ["O", 0.0385, 0.2294, 0.0841], ["O", 0.6729, 0.9847, 0.6342], ["O", 0.2421, 0.8292, 0.6922], ["O", 0.6204, 0.1549, 0.2445], ["O", 0.8427, 0.0714, 0.7672], ["O", 0.4142, 0.9478, 0.3202], ["O", 0.9523, 0.9228, 0.8885], ["O", 0.5255, 0.5661, 0.627], ["O", 0.9578, 0.0187, 0.1232], ["Si", 0.884, 0.4401, 0.8734], ["O", 0.2677, 0.0749, 0.4014], ["O", 0.0998, 0.1038, 0.2683], ["Si", 0.3349, 0.3467, 0.847], ["Si", 0.678, 0.2842, 0.8507], ["O", 0.1388, 0.1939, 0.6376], ["O", 0.7032, 0.7617, 0.9673], ["O", 0.6689, 0.9588, 0.8571], ["O", 0.6584, 0.1673, 0.7703], ["O", 0.9462, 0.4047, 0.1606], ["O", 0.2804, 0.688, 0.8569], ["O", 0.0871, 0.7571, 0.8701], ["O", 0.2484, 0.9008, 0.9151], ["O", 0.655, 0.2636, 0.9899], ["O", 0.6554, 0.5555, 0.1453], ["O", 0.8573, 0.7933, 0.6619], ["La", 0.9978, 0.1442, 0.4788], ["Si", 0.0364, 0.3684, 0.0663], ["O", 0.5758, 0.3635, 0.2224], ["O", 0.414, 0.9468, 0.7773], ["O", 0.3738, 0.4254, 0.446], ["O", 0.4112, 0.646, 0.4478], ["Si", 0.9234, 0.886, 0.5852], ["O", 0.3961, 0.0728, 0.9743], ["Si", 0.4292, 0.641, 0.5896], ["La", 0.7202, 0.6283, 0.5805], ["Si", 0.2065, 0.7948, 0.8265], ["La", 0.7549, 0.3003, 0.1704], ["O", 0.4062, 0.3337, 0.9628], ["O", 0.0826, 0.6488, 0.3851], ["O", 0.155, 0.4324, 0.0856], ["O", 0.3144, 0.5807, 0.6456], ["La", 0.5351, 0.3632, 0.6018], ["O", 0.689, 0.8046, 0.4797], ["O", 0.3741, 0.3312, 0.7113], ["Si", 0.3216, 0.8716, 0.248], ["Si", 0.4942, 0.7723, 0.1003], ["O", 0.4443, 0.5254, 0.2418]]}, "run_times": ["r²SCAN and HSE06 on the channel's crystal in our DFT code (8 atoms): 8 s on 16 vCPUs (Intel Xeon).", "melt, quench and vibrations of the glass with PET-MAD, 6 runs (114 atoms): 1,766 to 1,977 s each on 4 vCPUs (AMD EPYC).", "r²SCAN relaxation of the glass in our DFT code, 6 runs (114 atoms): 134 to 541 s each on 16 vCPUs (AMD EPYC, Intel Xeon).", "levels of the glass in our DFT code, once with HSE06 and twice with dielectric-dependent PBE0, 6 runs (114 atoms): 305 to 503 s each on 16 vCPUs (AMD EPYC, Intel Xeon).", "melt and quench of the insulator on the channel with PET-MAD, 10 runs (277 atoms): 1,100 to 1,581 s each on 16 vCPUs (AMD EPYC).", "r²SCAN relaxation of the stack in our DFT code, 10 runs (373 atoms): 198 to 495 s each on 16 vCPUs (AMD EPYC, Intel Xeon)."]}